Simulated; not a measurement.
{"formula": "LaV3O9", "space_group": "P2_1/m", "property": "thermal expansion", "method": {"name": "the quasi-harmonic approximation to first order (Grüneisen's relation), by finite displacements in r²SCAN", "program": "The DFT code for the forces and stresses, with our own scripts for the phonons and their sums", "known_error": "In our test of r²SCAN on 31 insulators without moments, mostly simple and all bonded in three dimensions, which left out unsettled results, the mean coefficient near 300 K was typically 9% from the measured one, and nine in ten were within 20%."}, "notes": ["Wavevectors q are in the reciprocal axes of the conventional cell.", "The remaining notes are on the crystal's structure and ground state.", "In our tests on thirteen oxides of pentavalent V, the gap in r²SCAN was from 13% narrower than the measured one to 30% wider, and more often wider."], "structure": {"cell": {"a": 4.974, "b": 9.489, "c": 7.44, "beta": 100.25}, "sites": [["La", "2e", 0.0784, 0.25, 0.0009], ["V", "2e", 0.7358, 0.25, 0.3487], ["V", "4f", 0.4441, 0.5725, 0.3011], ["O", "2e", 0.0654, 0.25, 0.3532], ["O", "2e", 0.6141, 0.25, 0.125], ["O", "2e", 0.7165, 0.25, 0.723], ["O", "4f", 0.2227, 0.0089, 0.1442], ["O", "4f", 0.2817, 0.1096, 0.7815], ["O", "4f", 0.3883, 0.5926, 0.5598]], "relaxed_in": "r²SCAN", "starting_structure": "a calculated one from the Materials Project"}, "values": {"mean_linear_expansion_at_300_K_1e-6_per_K": null}, "ground_state": {"method": "r²SCAN", "program": "dft", "energy_above_hull_meV_per_atom": 15, "magnetic_order": "none"}, "notes_on_the_results": {"notes": ["The expansion isn't settled, since its modes vary so much over the zone that these wavevectors don't stand for them, to judge by the learned potentials PET-MAD and PET-OMat, on structures that the potentials relaxed and DFT didn't. The numbers that follow may be far off, and aren't counted as results. The phonons are frozen waves at 6 special wavevectors, in supercells of up to 104 atoms, with the crystal pulled and pushed by up to 0.8%. As a check, a set that samples the zone more coarsely (2 special wavevectors, in supercells of up to 52 atoms) gives a mean coefficient of 8.5 × 10⁻⁶/K and a mean Grüneisen parameter of 0.70, both at 300 K. In one direction the two sets' coefficients differ by up to 1.4 × 10⁻⁶/K. Both sets were chosen from the lattice alone, since none of the learned potentials could guide the choice.", "At 300 K the mean linear coefficient is 8.3 × 10⁻⁶/K: 14.4 along a, 10.1 along b and −1.5 along c. The mean coefficient is 4.7 at 100 K, 7.2 at 200 K, 8.9 at 400 K, 9.2 at 500 K, 9.6 at 700 K and 9.8 at 1000 K, and averages 9.4 from 300 to 1000 K. By 1300 K its length in one direction has changed by over 1.7%, beyond which this first-order theory isn't trusted. At face value, and if the crystal stays solid, it gives 9.8 at 1300 K. The modes and the stiffness are kept as at 0 K, so above 300 K a real crystal's coefficient usually rises further than these do.", "At 300 K the coefficient is the mean Grüneisen parameter, 0.68, times the heat capacity, 2.25 J/(K cm³), over three times the bulk modulus, 61.4 GPa by Reuss's bound, all at the volume that zero-point motion gives at 0 K. The first two multiply to the thermal pressure coefficient, by which the pressure rises at fixed volume: 1.53 MPa/K. The full quasi-harmonic approximation, which lets the crystal soften as it swells and here, as a simplification, takes each frequency as a straight line in the strain, gives 8.5 × 10⁻⁶/K, and in insulators tends to overshoot.", "The lowest third of the modes, at 135 cm⁻¹ on average and with 53% of their kinetic energy on O, have a Grüneisen parameter of 0.94, and add 5.1 × 10⁻⁶/K to the mean coefficient. For the middle third (315 cm⁻¹, 77% on O) those are 0.48 and 2.2, and for the highest (753 cm⁻¹, 78% on O) 0.45 and 1.0. In the coarser set of wavevectors the parameters differ from these by up to 0.05, and the frequencies by up to 1%. Modes with a negative Grüneisen parameter cancel 2% of what the rest adds. In the coarser set that share is 2%.", "In so low a symmetry the expansion's principal directions needn't be the cell's axes. The three principal coefficients are −2.3, 10.1 and 17.0 × 10⁻⁶/K at 300 K. The lowest lies at 69° to a, 90° to b and 11° to c, and the highest at 21° to a, 90° to b and 79° to c. At that rate β changes by −0.58° for each 1000 K.", "Zero-point motion changes the static crystal's volume by +0.61%, and warming to 300 K by a further +0.49%, which makes 13.44 Å³ per atom. That takes the bulk modulus from the static crystal's 62.0 GPa to 60.9. The heat capacity at 300 K is 18.1 J/(K·mol of atoms) at constant volume, and 18.2 at constant pressure.", "The calculated modes' frequencies follow, in cm⁻¹ at the volume of 0 K, with each one's Grüneisen parameter under an even pressure in brackets. At q = (0, 1/2, 0), which stands for 12.5% of the zone: 2 × 32 (2.59), 2 × 58 (0.62), 2 × 82 (2.64), 2 × 93 (−0.54), 2 × 109 (1.25), 2 × 118 (0.30), 2 × 135 (0.47), 2 × 143 (0.06), 2 × 159 (1.23), 2 × 181 (0.86), 2 × 193 (1.62), 2 × 198 (0.70), 2 × 206 (1.09), 2 × 227 (0.56), 2 × 240 (1.02), 2 × 250 (0.18), 2 × 262 (1.07), 2 × 273 (0.65), 2 × 309 (0.66), 2 × 326 (0.43), 2 × 336 (0.04), 2 × 348 (−0.03), 2 × 353 (0.38), 2 × 389 (0.30), 2 × 398 (0.46), 2 × 422 (0.43), 2 × 457 (0.28), 2 × 499 (0.50), 2 × 512 (0.87), 2 × 566 (0.72), 2 × 688 (0.62), 2 × 741 (0.46), 2 × 799 (0.21), 2 × 882 (−0.18), 2 × 888 (0.27), 2 × 923 (0.33), 2 × 932 (0.22), 2 × 949 (0.26), 2 × 983 (0.21). At q = (0, 1/2, 1/2), which stands for 12.5% of the zone: 2 × 49 (0.20), 2 × 75 (−0.58), 2 × 80 (0.66), 2 × 92 (−0.81), 2 × 97 (0.88), 2 × 119 (0.63), 2 × 135 (0.85), 2 × 142 (1.30), 2 × 152 (1.52), 2 × 180 (0.85), 2 × 190 (2.10), 2 × 199 (0.65), 2 × 213 (0.94), 2 × 233 (−0.19), 2 × 243 (0.54), 2 × 246 (1.03), 2 × 257 (0.98), 2 × 278 (0.58), 2 × 307 (1.05), 2 × 311 (0.48), 2 × 332 (0.26), 2 × 348 (−0.07), 2 × 356 (0.13), 2 × 373 (0.20), 2 × 406 (0.55), 2 × 423 (0.41), 2 × 459 (0.28), 2 × 496 (0.54), 2 × 509 (0.83), 2 × 559 (0.79), 2 × 676 (0.41), 2 × 721 (0.70), 2 × 794 (0.18), 2 × 880 (−0.09), 2 × 889 (0.26), 2 × 917 (0.25), 2 × 938 (0.19), 2 × 971 (0.21), 2 × 976 (0.23). At q = (1/4, 1/2, 0), which stands for 25.0% of the zone: 2 × 58 (1.70), 2 × 70 (2.22), 2 × 82 (1.20), 2 × 102 (0.23), 2 × 111 (1.03), 2 × 130 (0.99), 2 × 138 (0.11), 2 × 141 (0.90), 2 × 158 (0.67), 2 × 174 (0.97), 2 × 189 (0.47), 2 × 198 (1.06), 2 × 208 (1.10), 2 × 225 (0.43), 2 × 235 (0.66), 2 × 251 (0.55), 2 × 254 (0.99), 2 × 268 (0.46), 2 × 303 (0.73), 2 × 316 (0.49), 2 × 331 (0.14), 2 × 346 (0.33), 2 × 356 (0.15), 2 × 382 (0.26), 2 × 402 (0.41), 2 × 423 (0.45), 2 × 459 (0.34), 2 × 499 (0.56), 2 × 508 (0.86), 2 × 560 (0.73), 2 × 675 (0.36), 2 × 698 (0.67), 2 × 795 (0.16), 2 × 879 (−0.12), 2 × 890 (0.19), 2 × 922 (0.32), 2 × 941 (0.25), 2 × 978 (0.24), 2 × 989 (0.23). At q = (1/4, 1/2, −1/2), which stands for 25.0% of the zone: 2 × 54 (1.95), 2 × 80 (1.98), 2 × 86 (0.29), 2 × 97 (−0.36), 2 × 105 (1.37), 2 × 123 (0.84), 2 × 131 (−0.01), 2 × 144 (1.09), 2 × 154 (1.17), 2 × 173 (0.58), 2 × 189 (1.43), 2 × 198 (0.67), 2 × 213 (0.85), 2 × 230 (0.59), 2 × 234 (0.33), 2 × 248 (1.00), 2 × 255 (0.67), 2 × 272 (0.34), 2 × 304 (0.65), 2 × 309 (0.80), 2 × 328 (0.31), 2 × 345 (0.24), 2 × 353 (0.10), 2 × 376 (0.25), 2 × 411 (0.54), 2 × 421 (0.33), 2 × 457 (0.36), 2 × 495 (0.60), 2 × 508 (0.81), 2 × 557 (0.78), 2 × 665 (0.32), 2 × 702 (0.72), 2 × 797 (0.16), 2 × 881 (−0.07), 2 × 888 (0.16), 2 × 932 (0.26), 2 × 944 (0.23), 2 × 963 (0.27), 2 × 993 (0.21). At q = (1/2, 1/2, 0), which stands for 12.5% of the zone: 2 × 64 (3.49), 2 × 85 (0.01), 2 × 100 (1.31), 2 × 106 (1.01), 2 × 117 (2.32), 2 × 125 (0.21), 2 × 140 (0.56), 2 × 146 (0.72), 2 × 159 (0.05), 2 × 168 (1.03), 2 × 178 (0.34), 2 × 199 (0.95), 2 × 211 (0.73), 2 × 223 (0.60), 2 × 233 (0.39), 2 × 246 (0.98), 2 × 254 (0.72), 2 × 260 (0.19), 2 × 300 (0.53), 2 × 302 (0.80), 2 × 327 (0.15), 2 × 341 (0.38), 2 × 363 (0.25), 2 × 380 (0.25), 2 × 407 (0.38), 2 × 424 (0.48), 2 × 462 (0.39), 2 × 494 (0.63), 2 × 506 (0.80), 2 × 555 (0.74), 2 × 660 (0.29), 2 × 688 (0.74), 2 × 791 (0.14), 2 × 880 (−0.20), 2 × 891 (0.23), 2 × 926 (0.34), 2 × 944 (0.27), 2 × 986 (0.24), 2 × 995 (0.22). At q = (1/2, 1/2, 1/2), which stands for 12.5% of the zone: 2 × 52 (3.74), 2 × 78 (2.10), 2 × 95 (1.05), 2 × 108 (1.10), 2 × 116 (0.40), 2 × 119 (0.87), 2 × 134 (0.32), 2 × 144 (0.73), 2 × 159 (0.58), 2 × 164 (0.84), 2 × 185 (1.05), 2 × 197 (0.12), 2 × 216 (1.03), 2 × 221 (0.72), 2 × 235 (1.02), 2 × 242 (0.23), 2 × 257 (0.27), 2 × 268 (0.54), 2 × 301 (0.58), 2 × 305 (0.79), 2 × 325 (0.44), 2 × 341 (0.30), 2 × 356 (0.26), 2 × 376 (0.29), 2 × 413 (0.52), 2 × 421 (0.25), 2 × 455 (0.42), 2 × 493 (0.64), 2 × 508 (0.80), 2 × 555 (0.77), 2 × 656 (0.29), 2 × 690 (0.72), 2 × 796 (0.14), 2 × 877 (−0.11), 2 × 894 (0.16), 2 × 939 (0.27), 2 × 948 (0.25), 2 × 964 (0.29), 2 × 1001 (0.22).", "In DFT the crystal has no imaginary mode at the wavevectors that were calculated for these numbers, at the volume that it has at rest. It is stable throughout the zone in the learned potentials PET-MAD and PET-OMat, on structures that the potentials relaxed and DFT didn't. Left out are defects, melting and other changes of phase, and any anharmonicity beyond the modes' shift with strain.", "A separate calculation of its harmonic spectrum, by frozen waves, found no imaginary mode at its own wavevectors."]}, "run_times": {"this_property": ["The learned potential PET-MAD, relaxation, and quasi-harmonic phonons in supercells (26-atom unit cell): 7.2 min on 16 vCPUs (AMD EPYC).", "The learned potential PET-OMat, relaxation, and quasi-harmonic phonons in supercells (26-atom unit cell): 5.8 min on 16 vCPUs (AMD EPYC).", "r²SCAN single point, 1036 runs: from 7 s (26 atoms, 84 k-points) to 1.7 min (104 atoms, 18 k-points) on 16 vCPUs, summing to 12 h.", "Together these used 189 vCPU-hours."]}}